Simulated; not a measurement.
{"formula": "PbZrO3", "space_group": "Cm", "property": "band gap", "method": {"name": "HSE06, without phonons or spin–orbit coupling, but for the values that name the coupling", "program": "dft", "known_error": "In our tests on 56 compounds of Tl, Pb or Bi, HSE06 without spin–orbit coupling missed the measured gap by 0.5 eV on average, and was usually too wide."}, "notes": ["The change that spin–orbit coupling makes to the gap is from HSE06 made self-consistent with it.", "In our tests on 16 gaps under 4 eV, HSE06 with the coupling was 0.2 eV narrower than measured on average, and it can be 1 eV narrower in an ionic crystal.", "Coordinates of k are in the reciprocal axes of the conventional cell."], "values": {"band_gap_eV": 3.66, "gap_type": "direct", "valence_top_at": "zone-boundary point k = (1, 0, 0)", "conduction_bottom_at": "zone-boundary point k = (1, 0, 0)", "least_direct_gap_eV": 3.66, "band_gap_with_spin_orbit_eV": 3.41, "least_direct_gap_with_spin_orbit_eV": 3.41}, "structure": {"cell": {"a": 8.392, "b": 8.266, "c": 4.203, "beta": 90.61}, "sites": [["Pb", "2a", 0, 0, 0], ["Pb", "2a", 0.4842, 0, 0.9489], ["Zr", "4b", 0.2134, 0.2504, 0.521], ["O", "2a", 0.1611, 0, 0.5524], ["O", "2a", 0.713, 0, 0.5792], ["O", "4b", 0.1873, 0.233, 0.0392], ["O", "4b", 0.4516, 0.2192, 0.5635]], "relaxed_in": "r²SCAN", "starting_structure": "a calculated one from the Alexandria database"}, "ground_state": {"method": "r²SCAN", "program": "dft", "energy_above_hull_meV_per_atom": 38, "band_gap_eV": 3.08, "band_gap_with_spin_orbit_eV": 2.82, "magnetic_order": "none"}, "run_times": {"this_property": ["HSE06 single point with band energies, 2 runs (10 atoms): 17 s (36 k-points, bands at 3 k-points) and 18 s (45 k-points, bands at 6 k-points) on 16 vCPUs (AMD EPYC).", "HSE06+SOC single point with band energies (10 atoms, 36 k-points, bands at 3 k-points): 1.9 min on 16 vCPUs (AMD EPYC).", "Together these used 39 vCPU-minutes."]}}